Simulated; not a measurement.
{"reaction": "[Hf(OH)₂(H₂O)₆]²⁺ + H₄SiO₄ ⇌ [Hf(H₃SiO₄)(OH)(H₂O)₅]²⁺ + 2 H₂O", "what": "Exchange of hydroxide, oxide or water for H₄SiO₄, to give Hf(IV) with 1 × silicate, at a net charge of +2", "ligand": {"name": "silicate", "as_a_neutral_molecule": "H₄SiO₄", "SMILES_without_its_movable_protons,_and_with_its_donors_numbered": "[O-:1][Si]([O-:2])([O-:3])[O-:4]"}, "about": "An equilibrium in water at 25 °C and infinite dilution, of the sort that decides what wet etches, cleans and polishes dissolve and keep in solution. A complex here has one central atom, and is given in its lowest form found, with whatever number of bound waters that has. Ions and ligands are crossed to fill series, so many of these species would really precipitate, polymerise or react further, or form too slowly to be seen, and none of that is considered.", "series": ["Exchange of hydroxide, oxide or water for H₄SiO₄, to give M(IV) with 1 × silicate, at a net charge of +2", "Exchange of hydroxide, oxide or water for L, with a charge of 0, to give Hf(IV) with 1 × L, at a net charge of +2", "Exchange of hydroxide, oxide or water for H₄SiO₄, to give Hf(IV) with n × silicate, at a net charge of +2", "Exchange of hydroxide, oxide or water for H₄SiO₄, to give Hf(IV) with 1 × silicate, at a net charge of q"], "method": {"solvent": "There are two models of the water, both inside a continuum. The fuller one gives each solute 12 explicit outer waters, beyond any that are bound to its centre. The other has no outer waters. The continuum has no hydrogen bonds, and hydrates small or highly charged ions too weakly, so without outer waters a reaction that neutralises charge is often too favourable by many powers of ten.", "structures": "The learned potential OrbMol-v2, with a cheap continuum and corrections from DFT, searched the number of bound waters, the donors, the protons' places, the shape and the conformation. The lowest forms were then relaxed in B3LYP-D4 by PySCF, in C-PCM water with SMD's radii, with def2-SVP on H to F, def2-TZVP on heavier atoms (less the main groups' f functions), and diffuse functions on N, chalcogens and halogens. They were ranked by their free energy in ωB97M-V, the main method, less 8 kJ/mol for each bound water, which is our estimate of its gain from outer waters. The lowest was given outer waters, as were any close second and any likely form with one or two more bound waters, which may last only among outer ones. The lowest of those was then taken, by that method and the potential's vibrations, or by DFT's own where those were in doubt. It's used in every method. The model with no outer waters uses the form from which that cluster was begun, which needn't be its own lowest. Except under its clusters, a species is described below as it is with no outer waters.", "outer_waters": "The learned potential searched about 250 arrangements of the outer waters on that form, and B3LYP-D4 relaxed the whole of the likeliest cluster in which the solute keeps its protons and ligands. Its vibrations are from one-sided differences of DFT's forces, less the potential's estimate of their anharmonic error. A solute X has the chemical potential of X(H₂O)₁₂, less that of (H₂O)₁₂ at a twelfth of the liquid's concentration. One minimum so stands for the liquid's many arrangements. Bound waters may come off as it relaxes, which leaves more than 12 outer ones, and those further ones are subtracted at water's own chemical potential. The solute's conformation isn't searched again among the waters, so it may keep an inner hydrogen bond that they would really open. A free ligand, or an ion with only water's ligands, usually has the mean of two or three independent searches. Any CCSD(T) value with outer waters is ωB97M-V's, plus what CCSD(T) changes in the reaction without them, in which each proton is for this counted as H₃O⁺ less H₂O. There is none if a species has another form among the waters.", "free_energies": "All methods share the terms for nuclear motion: a rigid rotor with B3LYP-D4's unscaled harmonic vibrations, from differences of its forces, with Grimme's free-rotor entropy for modes under about 100 cm⁻¹. Small imaginary wavenumbers, which waters' nearly free turns often give, count as real. The terms include the spin's multiplicity and the symmetry number, which for a complex and its clusters is that of its donors on the nearest ideal polyhedron, halved if it's chiral and its ligand isn't. A linear complex has the whole molecule's, if that is larger. Other forms, conformers and orbital degeneracy aren't counted. Solutes are at 1 mol/L, and water is the pure liquid.", "stand_ins": "So it searched again, with a closed-shell element standing in for the centre, for the outer waters of [Hf(OH)₂(H₂O)₆]²⁺, and for the outer waters of [Hf(H₃SiO₄)(OH)(H₂O)₅]²⁺. DFT relaxed both results with the real element, and the second was taken if it was clearly lower or a new form.", "energies": "Final energies are single points by PySCF, in the def2-TZVPD basis with density fitting, in SMD's continuum of water at 25 °C, with SMD18's radii for Br and I and at least 2 Å for each metal. Elements past Kr have def2's scalar-relativistic core potentials, and there is no other relativity, no spin–orbit coupling and no counterpoise correction. The second continuum is C-PCM, with 1.2 times the van der Waals radii (1.32 Å for H, and at least 2.4 Å for metals) and no surface tensions. The values in a vacuum are on the same structures. There most ions with two or more negative charges don't bind their last electrons, which only the basis holds in. CCSD(T) is a composite estimate of its basis limit in a vacuum, with ωB97M-V's solvation energy added: Hartree–Fock in quadruple zeta, MP2's correlation extrapolated from triple and quadruple zeta (both by PySCF), and Psi4's DLPNO-CCSD(T) less its local MP2 in triple zeta, with its normal cut-offs, but for a tight one on pairs and looser ones on triples. The bases are jun-cc-pV(n+d)Z for H, B to F and Al to Cl, cc-pwCVnZ for the d block, and aug-cc-pwCVnZ less its highest diffuse shell for the heavier p block, with core potentials from Cu on. The d block's outer cores and the heavier p block's d shells are correlated, and other cores are frozen. On 14 small reactions of ours, the local approximation was 0.014 eV (0.6% of their mean size) from canonical CCSD(T) on average, and at most 0.04 eV (3%), and bound every complex a little too weakly.", "water": "With outer waters, a water molecule's chemical potential is the step from (H₂O)₁₂ to (H₂O)₁₃, by the means of about 16 searches of each. Without them, it's that of one molecule in the continuum, at 55.34 mol/L.", "properties": "Charges, spins and Wiberg's bond orders are of ωB97M-V's orbitals in SMD, in intrinsic atomic orbitals that are built on the free atoms' Hartree–Fock orbitals. The frontier levels are that calculation's too, where the lowest empty one is often a diffuse state, and the dipole is about the centre of mass.", "tests": "Of 464 species that were searched again with twice the starts, 13 came out over 14 kJ/mol lower with outer waters, which is 2.5 powers of ten in a constant, and 13 as much higher. The largest fall was 25 kJ/mol. Of 925 searches of outer waters on ions that had several, 1 ended over 25 kJ/mol above their middle one, or the lower of two. Such a stray is left out, but wouldn't be noticed in a complex with a ligand, which nearly always has only one. In 189 reactions with no outer waters, ωB97M-V/def2-QZVPPD was 2.9 kJ/mol from the main method on average (4.2% of their free energies' mean size). In 189 reactions with no outer waters, ωB97M-V by Psi4 was 0.9 kJ/mol from the main method on average (1.3% of their free energies' mean size).", "runs": "The runs below include those on rival forms, whose warnings needn't apply to the forms that are used."}, "results": [{"model": "with 12 outer waters", "equation": "[Hf(OH)₂(H₂O)₆]²⁺ + H₄SiO₄ ⇌ [Hf(H₃SiO₄)(OH)(H₂O)₅]²⁺ + 2 H₂O", "known_error": "We found too few measured constants of this sort to check it. As a rough guide, this is the check of our binding constants. Against 553 binding constants that were measured, or follow from measured constants, ωB97M-V's values with 12 outer waters were 2.5 powers of ten off on average (50% of their mean size), with a mean error of +1.8.", "scatter": "Independent searches of one solute's outer waters scatter by about 6 kJ/mol, which here is a standard deviation of about 1.4 in the value.", "log₁₀ K of exchange": {"ωB97M-V": 2.2, "PBE0-D3(BJ)": 4.4, "r²SCAN-D4": 1.7, "CCSD(T)": 3.4}, "agreement": "The 4 methods agree in sign, and span 2.7, or 123% of ωB97M-V's value. They share the structures and the model of the water, whose errors aren't in that spread."}, {"model": "with no outer waters", "equation": "[Hf(OH)₂(H₂O)₆]²⁺ + H₄SiO₄ ⇌ [Hf(H₃SiO₄)(OH)(H₂O)₅]²⁺ + 2 H₂O", "known_error": "We found too few measured constants of this sort to check it. As a rough guide, this is the check of our binding constants. Against 553 binding constants that were measured, or follow from measured constants, ωB97M-V's values with no outer waters were 9.3 powers of ten off on average (185% of their mean size), with a mean error of +9.3.", "log₁₀ K of exchange": {"ωB97M-V": 4.4, "PBE0-D3(BJ)": 6.1, "r²SCAN-D4": 4.3, "LC-ωPBE-D3(BJ)": 6.1, "CCSD(T)": 5.6}, "agreement": "The 5 methods agree in sign, and span 1.8, or 41% of ωB97M-V's value. They share the structures and the model of the water, whose errors aren't in that spread.", "in_another_continuum": {"ωB97M-V in C-PCM": 4.1}}], "free_energy's_parts_kJ_per_mol": {"ωB97M-V energy in a vacuum": 0.4, "ωB97M-V SMD solvation": -11.8, "B3LYP-D4 nuclear motion, with spin and symmetry": -14.0, "total with no outer waters": -25.4, "ωB97M-V change to the model with outer waters": 12.7, "total with 12 outer waters": -12.7}, "species": [{"species": "[Hf(OH)₂(H₂O)₆]²⁺", "spin": "singlet", "coordination_number": 8, "shape": "dodecahedral", "bonds_to_the_centre": [{"donor": "OH", "B3LYP-D4_lengths_Å": [2.014, 2.015], "ωB97M-V_bond_orders": [0.83, 0.83]}, {"donor": "H₂O", "B3LYP-D4_lengths_Å": [2.299, 2.301, 2.313, 2.314, 2.368, 2.37], "ωB97M-V_bond_orders": [0.34, 0.34, 0.34, 0.34, 0.3, 0.3]}], "ωB97M-V_charges_e": {"Hf": 1.75, "H₂O, on average": 0.2, "OH, on average": -0.47}, "most_positive_proton": {"on": "O", "ωB97M-V_charge_e": 0.444, "B3LYP-D4_bond_length_Å": 0.971}, "ωB97M-V_levels_eV": {"highest filled": -10.858, "lowest empty": 0.367}, "ωB97M-V_dipole_D": 13.22, "ωB97M-V_SMD_solvation_energy_kJ_per_mol": -984.5, "CCSD_T1_diagnostic": 0.013, "B3LYP-D4_zero_point_energy_kJ_per_mol": 460.3, "symmetry_number": 1.0, "searched": {"relaxations by the learned potential": 264, "constitutions ranked by DFT": 10, "forms that DFT began to relax": 6}, "other_forms": [{"form": "[Hf(OH)₂(H₂O)₅]²⁺", "spin": "singlet", "shape": "pentagonal bipyramidal", "donors": {"H₂O": 5, "OH": 2}, "free_energy_above_it_with_no_outer_waters_kJ_per_mol": {"ωB97M-V": -10.1, "PBE0-D3(BJ)": -17.0, "r²SCAN-D4": -9.5, "LC-ωPBE-D3(BJ)": -16.7}}, {"form": "[Hf(OH)₂(H₂O)₄]²⁺", "spin": "singlet", "shape": "octahedral", "donors": {"OH": 2, "H₂O": 4}, "free_energy_above_it_with_no_outer_waters_kJ_per_mol": {"ωB97M-V": -8.2, "PBE0-D3(BJ)": -18.9, "r²SCAN-D4": -3.6, "LC-ωPBE-D3(BJ)": -21.2}}], "forms_compared_with_outer_waters": {"about": "Each is from its own search, and as DFT left it. Their free energies are by ωB97M-V and the learned potential's vibrations, and are unsure by about 10 kJ/mol. ", "forms": [{"form": "[Hf(OH)₂(H₂O)₆]²⁺", "spin": "singlet", "shape": "dodecahedral", "donors": {"H₂O": 6, "OH": 2}, "free_energy_kJ_per_mol": 0}, {"form": "[Hf(OH)₂(H₂O)₅]²⁺", "spin": "singlet", "shape": "capped trigonal prismatic", "donors": {"H₂O": 5, "OH": 2}, "free_energy_kJ_per_mol": 2}]}, "its_clusters_with_outer_waters": [{"hydrogen_bonds_given_to_the_outer_waters": 8, "hydrogen_bonds_taken_from_them": 2, "ωB97M-V_charge_on_them_e": 0.48, "B3LYP-D4_bonds_to_the_centre_Å": {"OH": [2.056, 2.064], "H₂O": [2.227, 2.276, 2.305, 2.316, 2.347, 2.364]}, "ωB97M-V_chemical_potential_less_that_with_no_outer_waters_kJ_per_mol": -42.9}, {"hydrogen_bonds_given_to_the_outer_waters": 10, "hydrogen_bonds_taken_from_them": 3, "ωB97M-V_charge_on_them_e": 0.54, "B3LYP-D4_bonds_to_the_centre_Å": {"OH": [2.065, 2.069], "H₂O": [2.242, 2.246, 2.3, 2.319, 2.34, 2.371]}, "ωB97M-V_chemical_potential_less_that_with_no_outer_waters_kJ_per_mol": -46.0}]}, {"species": "H₄SiO₄", "spin": "singlet", "the_ligands'_movable_protons_are_on": {"O": 4}, "most_positive_proton": {"on": "O", "ωB97M-V_charge_e": 0.428, "B3LYP-D4_bond_length_Å": 0.969}, "ωB97M-V_most_negative_donor's_charge_e": -0.92, "ωB97M-V_levels_eV": {"highest filled": -11.719, "lowest empty": 0.585}, "ωB97M-V_dipole_D": 0.04, "ωB97M-V_SMD_solvation_energy_kJ_per_mol": -61.8, "CCSD_T1_diagnostic": 0.011, "B3LYP-D4_zero_point_energy_kJ_per_mol": 146.7, "symmetry_number": 2, "searched": {"relaxations by the learned potential": 176, "constitutions ranked by DFT": 1, "forms that DFT began to relax": 5}, "its_clusters_with_outer_waters": [{"hydrogen_bonds_given_to_the_outer_waters": 4, "hydrogen_bonds_taken_from_them": 5, "ωB97M-V_charge_on_them_e": 0.13, "ωB97M-V_chemical_potential_less_that_with_no_outer_waters_kJ_per_mol": 3.9}, {"hydrogen_bonds_given_to_the_outer_waters": 4, "hydrogen_bonds_taken_from_them": 5, "ωB97M-V_charge_on_them_e": 0.13, "ωB97M-V_chemical_potential_less_that_with_no_outer_waters_kJ_per_mol": 3.7}, {"hydrogen_bonds_given_to_the_outer_waters": 4, "hydrogen_bonds_taken_from_them": 5, "ωB97M-V_charge_on_them_e": 0.12, "ωB97M-V_chemical_potential_less_that_with_no_outer_waters_kJ_per_mol": 6.5}]}, {"species": "[Hf(H₃SiO₄)(OH)(H₂O)₅]²⁺", "spin": "singlet", "coordination_number": 7, "shape": "distorted pentagonal bipyramidal", "opposite_each_other": ["H₂O and OH"], "bonds_to_the_centre": [{"donor": "O of H₃SiO₄", "B3LYP-D4_lengths_Å": [2.015], "ωB97M-V_bond_orders": [0.77]}, {"donor": "OH", "B3LYP-D4_lengths_Å": [1.972], "ωB97M-V_bond_orders": [0.94]}, {"donor": "H₂O", "B3LYP-D4_lengths_Å": [2.22, 2.255, 2.267, 2.307, 2.313], "ωB97M-V_bond_orders": [0.42, 0.38, 0.35, 0.34, 0.33]}], "ωB97M-V_charges_e": {"Hf": 1.8, "H₃SiO₄": -0.43, "H₂O, on average": 0.21, "OH": -0.41}, "the_ligands'_movable_protons_are_on": {"O": 3}, "most_positive_proton": {"on": "O", "ωB97M-V_charge_e": 0.45, "B3LYP-D4_bond_length_Å": 0.972}, "ωB97M-V_levels_eV": {"highest filled": -11.281, "lowest empty": 0.287}, "ωB97M-V_dipole_D": 21.88, "ωB97M-V_SMD_solvation_energy_kJ_per_mol": -996.5, "CCSD_T1_diagnostic": 0.0132, "B3LYP-D4_zero_point_energy_kJ_per_mol": 482.1, "symmetry_number": 1, "searched": {"relaxations by the learned potential": 440, "constitutions ranked by DFT": 34, "forms that DFT began to relax": 9}, "other_forms": [{"form": "[Hf(H₃SiO₄)(OH)(H₂O)₆]²⁺", "spin": "singlet", "shape": "dodecahedral", "donors": {"O of H₃SiO₄": 1, "H₂O": 6, "OH": 1}, "the_ligands'_movable_protons_are_on": {"O": 3}, "free_energy_above_it_with_no_outer_waters_kJ_per_mol": {"ωB97M-V": 7.7, "PBE0-D3(BJ)": 16.2, "r²SCAN-D4": 8.1, "LC-ωPBE-D3(BJ)": 15.2}}, {"form": "[Hf(H₃SiO₄)(OH)(H₂O)₄]²⁺", "spin": "singlet", "shape": "octahedral", "donors": {"O of H₃SiO₄": 1, "H₂O": 4, "OH": 1}, "the_ligands'_movable_protons_are_on": {"O": 3}, "free_energy_above_it_with_no_outer_waters_kJ_per_mol": {"ωB97M-V": 4.3, "PBE0-D3(BJ)": 0.1, "r²SCAN-D4": 7.8, "LC-ωPBE-D3(BJ)": -1.5}}], "B3LYP-D4_harmonic_wavenumbers_cm⁻¹": "38 46 64 81 102 120 126 136 146 157 166 175 182 190 196 205 206 207 227 243 267 284 297 298 304 314 316 322 327 344 350 352 367 371 385 405 419 433 474 544 578 593 602 620 648 765 780 816 842 864 892 944 1018 1564 1567 1570 1571 1602 3302 3735 3736 3737 3739 3798 3809 3812 3813 3815 3816 3818 3819 3826", "B3LYP-D4_atoms_Å": "Hf 0.000 0.000 0.000; O -1.481 0.749 -1.143; Si -2.157 1.159 -2.538; O -2.895 2.618 -2.532; O -0.886 1.117 -3.601; O -3.378 0.177 -3.008; O 2.055 -1.062 0.011; O 1.362 1.741 0.504; O 0.449 -0.536 2.199; O -0.690 -1.837 -0.191; O -1.359 1.117 1.410; O 1.023 0.330 -1.943; H -0.327 -2.640 0.209; H 2.189 1.884 0.013; H 2.800 -0.638 0.469; H -3.210 -0.775 -3.065; H -1.972 1.733 0.975; H 1.128 -1.211 2.364; H -2.375 3.400 -2.293; H 0.491 0.594 -2.738; H -0.997 1.333 -4.539; H -1.084 1.517 2.252; H 1.776 -0.218 -2.216; H -0.304 -0.770 2.769; H 1.537 1.982 1.429; H 2.075 -2.002 0.257", "forms_compared_with_outer_waters": {"about": "Each is from its own search, and as DFT left it. Their free energies are by ωB97M-V and the learned potential's vibrations, and are unsure by about 10 kJ/mol. ", "forms": [{"form": "[Hf(H₃SiO₄)(OH)(H₂O)₅]²⁺", "spin": "singlet", "shape": "capped trigonal prismatic", "donors": {"O of H₃SiO₄": 1, "H₂O": 5, "OH": 1}, "the_ligands'_movable_protons_are_on": {"O": 3}, "free_energy_kJ_per_mol": 0}, {"form": "[Hf(H₃SiO₄)(OH)(H₂O)₆]²⁺", "spin": "singlet", "shape": "dodecahedral", "donors": {"O of H₃SiO₄": 1, "H₂O": 6, "OH": 1}, "the_ligands'_movable_protons_are_on": {"O": 3}, "free_energy_kJ_per_mol": 15}]}, "its_clusters_with_outer_waters": [{"hydrogen_bonds_given_to_the_outer_waters": 12, "hydrogen_bonds_taken_from_them": 3, "ωB97M-V_charge_on_them_e": 0.77, "B3LYP-D4_bonds_to_the_centre_Å": {"O of H₃SiO₄": [2.009], "OH": [2.005], "H₂O": [2.2, 2.266, 2.279, 2.293, 2.321]}, "ωB97M-V_chemical_potential_less_that_with_no_outer_waters_kJ_per_mol": -45.1}], "the_first_cluster's_B3LYP-D4_atoms_Å": "Hf 0.000 0.000 0.000; O -1.346 0.777 -1.274; Si -1.748 1.333 -2.733; O -2.695 2.666 -2.623; O -0.345 1.694 -3.539; O -2.554 0.212 -3.606; O 1.908 -1.295 0.264; O 1.519 1.589 0.604; O 0.044 -0.593 2.214; O -0.845 -1.792 -0.307; O -1.227 1.435 1.253; O 1.209 0.233 -1.823; H -0.508 -2.660 -0.006; H 2.473 1.350 0.488; H 2.750 -0.765 0.302; H -2.374 -0.731 -3.343; H -1.643 2.169 0.727; H 0.420 -1.485 2.433; H -2.602 3.137 -1.760; H 0.792 0.766 -2.545; H 0.000 2.626 -3.458; H -0.738 1.883 1.983; H 1.896 -0.375 -2.247; H -0.793 -0.508 2.698; H 1.393 1.972 1.513; H 1.896 -1.880 1.062; O 5.211 0.145 -2.139; H 5.339 0.956 -2.658; H 6.086 -0.275 -2.111; O 0.609 2.748 2.824; H 0.697 3.717 2.658; H 0.871 2.598 3.744; O 1.310 -2.925 2.329; H 1.865 -3.357 2.995; H 0.934 -3.629 1.744; O 0.579 4.072 -0.465; H 0.943 3.195 -0.223; H 0.779 4.644 0.307; O 0.547 4.206 -3.198; H 0.642 4.267 -2.218; H 1.437 4.354 -3.552; O 2.349 -3.496 -1.409; H 3.167 -3.926 -1.114; H 2.247 -2.714 -0.821; O 2.965 -1.251 -3.048; H 3.828 -0.877 -2.765; H 2.901 -2.136 -2.632; O -2.076 3.609 -0.144; H -2.511 4.324 0.345; H -1.133 3.894 -0.274; O 0.887 5.364 1.988; H 1.707 5.824 2.227; H 0.176 5.987 2.206; O 3.944 0.446 0.267; H 4.458 0.396 -0.578; H 4.596 0.468 0.984; O -1.987 -2.268 -2.715; H -1.304 -2.694 -3.255; H -1.553 -2.105 -1.833; O 0.276 -4.342 0.287; H -0.154 -5.205 0.192; H 0.975 -4.297 -0.403"}], "run_times": ["a search by a learned potential (OrbMol-v2, with a cheap continuum), with single points by B3LYP-D4 in C-PCM water in PySCF, 3 runs (3 to 23 atoms): 18 to 233 s each on 8 vCPUs (AMD EPYC).", "relaxation of the likeliest forms by B3LYP-D4 in C-PCM water, in PySCF (23 atoms): 755 s on 8 vCPUs (AMD EPYC).", "a search by a learned potential (OrbMol-v2, with a cheap continuum), with single points and forces by B3LYP-D4 in C-PCM water in PySCF (26 atoms): 287 s on 8 vCPUs (AMD EPYC).", "relaxation of the likeliest forms by B3LYP-D4 in C-PCM water, in PySCF, 2 runs (3 to 9 atoms): 17 to 154 s each on 4 vCPUs (AMD EPYC).", "vibrations by B3LYP-D4 in C-PCM water, in PySCF, 2 runs (3 to 9 atoms): 5 to 172 s each on 4 vCPUs (AMD EPYC).", "def2-TZVPD single points in PySCF, in four functionals in SMD water, and in ωB97M-V also in C-PCM and a vacuum, 11 runs (3 to 26 atoms): 11 to 1,207 s each on 4 vCPUs (AMD EPYC, Intel Xeon).", "vibrations by B3LYP-D4 in C-PCM water, in PySCF, 6 runs (17 to 29 atoms): 295 to 1,887 s each on 16 vCPUs (AMD EPYC, Intel Xeon).", "a search of outer waters by a learned potential (OrbMol-v2, with a cheap continuum), 9 runs (45 to 65 atoms): 722 to 1,341 s each on 32 vCPUs (AMD EPYC, Intel Xeon).", "relaxation with outer waters by B3LYP-D4 in C-PCM water, in PySCF, 11 runs (45 to 59 atoms): 342 to 1,274 s each on 16 vCPUs (AMD EPYC, Intel Xeon).", "a search of outer waters by a learned potential (OrbMol-v2, with a cheap continuum), with a closed-shell stand-in for the centre, 6 runs (56 to 65 atoms): 1,150 to 2,856 s each on 32 vCPUs (AMD EPYC, Intel Xeon).", "def2-TZVPD single points in PySCF, in three functionals in SMD water, 5 runs (45 to 56 atoms): 561 to 1,495 s each on 16 vCPUs (AMD EPYC, Intel Xeon).", "def2-TZVPD single points in PySCF, in three functionals in SMD water, 4 runs (59 to 65 atoms): 909 to 1,387 s each on 32 vCPUs (AMD EPYC, Intel Xeon).", "vibrations with outer waters by B3LYP-D4 in C-PCM water, in PySCF, 13 runs (45 to 62 atoms): 1,294 to 3,194 s each on 32 vCPUs (AMD EPYC, Intel Xeon).", "a search by a learned potential (OrbMol-v2, with a cheap continuum), with single points and forces by B3LYP-D4 in C-PCM water in PySCF, 2 runs (29 to 32 atoms): 464 to 685 s each on 16 vCPUs (AMD EPYC, Intel Xeon).", "relaxation of the likeliest forms by B3LYP-D4 in C-PCM water, in PySCF (29 atoms): 1,012 s on 16 vCPUs (AMD EPYC).", "def2-TZVPD single points in PySCF, in four functionals in SMD water, and in ωB97M-V also in C-PCM and a vacuum, 2 runs (29 atoms): 721 to 746 s each on 8 vCPUs (AMD EPYC).", "relaxation with outer waters by B3LYP-D4 in C-PCM water, in PySCF, 4 runs (62 to 65 atoms): 851 to 1,815 s each on 32 vCPUs (AMD EPYC, Intel Xeon)."]}